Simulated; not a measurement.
{"formula": "CsPbI3", "space_group": "Pnma", "property": "relaxed structure and ground state", "method": {"name": "r²SCAN-L", "program": "VASP 6.6.1", "in_general": "The crystal is relaxed with density functional theory in VASP, a plane-wave PAW code, using r²SCAN-L, a meta-GGA functional that takes the density's Laplacian in place of the orbitals' kinetic energy, with spin. DFT starts from a learned potential's guess (PET-MAD or PET-OMat) where that lies near the starting structure, and from the starting structure too where the guess goes far. A few collinear magnetic orders are tried wherever a moment survives, and the relaxation keeps the starting symmetry unless such an order lowers it. All this is at 0 K, for perfectly ordered crystals, without zero-point energy, spin–orbit coupling, a Hubbard U or long-range dispersion forces. VASP gives the energies, forces and stresses, and our own optimiser moves the atoms and the cell, with the stress corrected for the finite cutoff. With moments it converges badly in VASP at these settings. In our tests on 16 small magnets a tenth of its runs failed, and only four crystals had a result after four or more hours on 16 CPUs. Four elements that it doesn't take here converged in it to energies that seem too low by over 0.1 eV per atom, and a compound could do the same.", "caveats": ["Spin–orbit coupling, which is left out, may narrow this gap. In our tests on 186 insulators with lead, pooled over methods from PBE and r²SCAN to hybrids and G₀W₀, it took 0.3 eV off the gap in the median, and up to 1.4.", "In our tests this functional took one or more elements, which it isn't run on, to energies that seem too low by over 0.1 eV per atom. A compound could do the same.", "Two forms have this group. This is the black perovskite, and the yellow form is calculated apart."]}, "values": {"volume_Å3_per_atom": 48.5, "density_g_per_cm3": 4.94, "formation_energy_eV_per_atom": -1.156, "band_gap_eV": 2.1, "least_direct_gap_eV": 2.1, "magnetic_order": "none"}, "structure": {"cell": {"a": 9.102, "b": 12.552, "c": 8.49}, "sites": [["Cs", "4c", 0.083, 0.25, 0.4683], ["Pb", "4a", 0, 0, 0], ["I", "4c", 0.4934, 0.25, 0.5826], ["I", "8d", 0.1943, 0.5403, 0.6869]], "relaxed_in": "r²SCAN-L", "starting_structure": "a measured one from the Crystallography Open Database", "before_relaxation": {"space_group": "Pnma", "cell": {"a": 8.864, "b": 12.484, "c": 8.578}, "sites": [["Cs", "4c", 0.0616, 0.25, 0.4799], ["Pb", "4a", 0, 0, 0], ["I", "4c", 0.497, 0.25, 0.5646], ["I", "8d", 0.1987, 0.5327, 0.6955]]}}, "measured": ["Measured at 295 K: a = 8.864 Å, b = 12.484 Å and c = 8.578 Å (Straus et al., Journal of the American Chemical Society, 2019; COD 4127359). The relaxed volume is 2.2% larger. In the measured cell, the relaxed fractional coordinates put every atom within 0.22 Å of its measured place."], "notes_on_the_results": {"notes": ["Relaxed CsPbI₃: space group Pnma, 20 atoms in the primitive cell, 48.50 Å³ per atom, 4.94 g/cm³", "Neighbours: Cs has 8 I at 3.86 to 4.21 Å [1 more I at 4.75 Å]. Pb has 6 I (2 at 3.22, 2 at 3.23 and 2 at 3.24 Å) [PbI₆ octahedron]. I1 has 2 Pb at 3.22 Å (155° apart) and 2 Cs at 3.86 and 3.90 Å. I2 has 2 Pb at 3.23 and 3.24 Å (148° apart) and 3 Cs (1 at 3.88, 1 at 4.09 and 1 at 4.21 Å).", "DFT ends in this structure both from the starting structure and from a learned potential's guess.", "Formation energy: −1.156 eV per atom, from bcc Cs (space group Im-3m), fcc Pb (space group Fm-3m) and solid I₂ (space group Cmce).", "Magnetism: no moments survive from a start with parallel spins.", "Band gap (r²SCAN-L): 2.10 eV, direct, at Γ. Spin–orbit coupling, which is left out, may narrow this gap. In our tests on 186 insulators with lead, pooled over methods from PBE and r²SCAN to hybrids and G₀W₀, it took 0.3 eV off the gap in the median, and up to 1.4."]}, "run_times": {"this_calculation": ["VASP, r²SCAN-L single point, 2 runs (20 atoms, 8 k-points, spin-polarised, light settings): 7.6 to 11 min each on 16 vCPUs (AMD EPYC).", "The learned potential PET-OMat, finite-difference Hessian to precondition DFT's relaxation, 3 runs (20 atoms): 8 to 11 s each on 4 vCPUs, summing to 27 s.", "VASP, r²SCAN-L relaxation, 3 runs (20 atoms): from 13 min (4 k-points, 6 steps) to 21 min (8 k-points, 4 steps) on 16 vCPUs, summing to 52 min.", "VASP, r²SCAN-L single point with band energies (20 atoms, 12 k-points, bands at 51 k-points): 16 min on 16 vCPUs (AMD EPYC).", "Together these used 23 vCPU-hours."]}}